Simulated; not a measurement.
{"formula": "RhOsO4", "space_group": "Cmmm", "property": "altermagnetism and spin splitting", "method": {"name": "r²SCAN", "program": "dft", "known_error": "Its classing of a given order agreed with a second analysis for all 137 antiferromagnets in our tests, so it is as sure as the calculated order and structure."}, "notes": ["These values belong to the calculated collinear order, which may well not be the real one, and another order would have others.", "The values leave out spin–orbit coupling.", "The remaining notes are on the crystal's structure and ground state.", "Without a U, r²SCAN can turn an insulating oxide or halide with moments into a metal.", "r²SCAN can give a metal moments that are too large, or that the real one lacks, and can choose the wrong order."], "values": {"is_altermagnet": false, "largest_spin_moment_within_a_sphere_μB": 0.22}, "structure": {"cell": {"a": 6.294, "b": 6.398, "c": 3.146}, "sites": [["Rh", "2a", 0, 0, 0], ["Os", "2c", 0.5, 0, 0.5], ["O", "4h", 0.2006, 0, 0.5], ["O", "4i", 0, 0.3129, 0]], "relaxed_in": "r²SCAN", "starting_structure": "a calculated one from the Open Quantum Materials Database"}, "ground_state": {"method": "r²SCAN", "program": "dft", "energy_above_hull_meV_per_atom": 0, "magnetic_order": "antiferromagnetic"}, "notes_on_the_results": {"notes": ["In the calculated order, spins are opposed in all of the Os–Os pairs at 3.15 Å and in all at 4.49 Å. The real crystal's pattern can be another.", "It isn't an altermagnet, since a translation takes one spin's atoms to the other's, which makes the two spins' bands the same at every k-point. None of the orders that were searched is one."]}}